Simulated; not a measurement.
{"what": "the Si 2p XPS line at a defect", "defect": "interstitial H", "place": "7.7 Å into the Si from interface 1, Si(110) under SiO₂", "stack": "SiO₂ on Si(110)", "series": ["XPS lines: interstitial H in a stack of SiO₂ on Si(110), by its depth at interface 1, Si(110) under SiO₂"], "model": "The clean cell has 231 atoms and is 10.9 × 11.5 Å in the plane. It repeats 19 Å of Si and 12 Å of amorphous SiO₂, with no vacuum. In the plane the Si has r²SCAN's lattice constant (a = 5.444 Å). The film is one small, fully bonded network of about 2.3 g/cm³, which stands in for the glass. The channel's atoms with one, two and three bonds to O number 10, 1 and 0 at interface 1, and 10, 0 and 0 at interface 2. The cell is one of 48 networks that were annealed by switching bonds under a model of springs, with six H atoms on chosen sorts of site. The learned potential PET-MAD relaxed the lowest, and r²SCAN chose among eight for a low energy, a clean gap, a small field in the channel and a usual density. The cell was aged until 47 anneals and pushes with PET-MAD proposed nothing that r²SCAN put 0.01 eV lower. r²SCAN then relaxed its atoms and its period. A real interface has many local structures, and this is only one.", "method": "XPS binding energies by ΔSCF in VASP 6.6.1, with plane waves to 420 eV and PAW potentials, in the screened hybrid HSE06, the meta-GGA r²SCAN and the GGA PBEsol, each self-consistent. A binding energy is the total energy with one core electron taken from one atom, less the ground state's, with the atoms held. The valence electrons relax about the hole. The hole is spherical and has no spin, and the other core electrons are frozen, so there are no multiplets, spin–orbit splittings, satellites or widths. The structures were relaxed beforehand in our DFT code's HSE06. The runs have the one k-point (¼, ¼, ¼). The electron leaves the cell, and the hole's periodic images are removed by this study's own solution of Komsa and Pasquarello's model, with the layers' calculated optical permittivities. That leaves a lone hole at its nearest interface, with the thick layer on each side going on for ever, and with any layer of under 8.5 Å between them as it is. No layer has free carriers. The defect has the lowest form that a search found near its site, from starts that were built by rule or proposed by learned potentials. It's named as it was built, and its bonds show what it became. Only a few of the added and near atoms have a hole. Most near ones were picked for a bond to an added atom or for the largest change of their potential in our DFT code, so they aren't typical. Each charge has the spin that a search for lower electronic states found in our DFT code, and keeps it with the hole. Of the charges that stayed at the defect, those given are up to three that HSE06 has lowest as the Fermi level crosses the gap of Si, with the one at its top, and the neutral one of a bare O vacancy. None under −4 was tried, and those over +4 only for some impurities and added protons. The defect's own images are removed by that model too, with static permittivities, and its cell is lined up with the clean stack at the far atoms. The PAW files are H, O and Si_GW. VASP's warning from BRMIX comes once, as a charged cell's run starts from neutral atoms' densities, and is harmless there. Where mixing didn't settle, a run went on by direct minimisation, and any error from FEXCP is that first try's.", "known_errors": "Against measurements, this study's HSE06 values (r²SCAN's at metals) were off on average by 0.32 eV (28.4%) in 55 shifts of atoms at interfaces or defects (with the right sign in 50 of the 51 of 0.3 eV or more), 0.33 eV (12.1%) in 16 shifts between layers (with the right sign in 16 of the 16 of 0.3 eV or more) and 0.42 eV (42% of a typical shift of 1 eV) in 38 lines counted from another element's or from a metal's Fermi level. Our marks are 25% with nine right signs in ten for each of the first two groups, and 0.5 eV for the third. By those, the first misses. Without GeO₂'s values, whose miss led us to change Ge's PAW file, the first group was 0.29 eV (26.6%) off, and the first misses. 49 more measured values have no calculated one. A measured peak's assignment to a bonding is itself often inferred, and some were measured on another shell, as Ga's and Ge's 3d. Of the shifts in the first two groups, Si's 36 were 0.20 eV (10.8%) off. As a test of the frozen core, HSE06's shifts between gas molecules were set against all-electron ΔSCF in PySCF: Si 2p was, on average over 5 shifts, 0.26 eV (12%) too large. In r²SCAN, a cell of twice the area moved six shifts in three clean stacks by up to 0.04 eV (4% of a shift of 1 eV), and a 4 × 4 mesh of k-points by up to 0.01. A shift between two layers includes this model's interface dipole. Its error can only be judged from the band offsets, which have the functional's own error too. In our DFT code's HSE06 its barrier for holes from Si into amorphous SiO₂, as a mean over its interfaces, is 0.91 eV (20%) under the median of 4 laboratories' measurements. Over this study's defects the size checks average 0.02, 0.03 and 0.07 eV at charges 0, ±1 and ±2 (about 9, 3 and 6% of the initial-state changes), though far-reaching forms have none. At ±3 and ±4, where few have one, the correction for the defect's images averages 0.4 eV (25%). No higher charge has one, so those are the least sure. ", "notes": ["No value is given where the hole pulls an empty level under the filled ones, and draws electrons into it, which sudden photoemission need not do. That is so in r²SCAN and PBEsol for Si80 in charge +1 and Si64 in charge +1."], "conventions": "A shift is positive where the binding energy is higher, and counts from a layer's mean line in the clean stack: Si 2p from that of the Si. A mean line is that of the layer's regular inner atoms, with their mean initial state and the mean screening of up to three of them. A shift's initial-state part is that of the core's Kohn–Sham level in the ground state, and its final-state part is the rest, which comes from how the hole is screened. Each binding energy is calculated as a difference from the same line in a gas, and put on an absolute scale by the measured Si 2p at 107.3 eV in SiH₄ (as given in Ozaki, arXiv:1607.05544, 2016). A shift uses no measured value. The valence edge of Si is its bulk's, at the layer's middle in the clean stack, in each functional's own bands, and a crystal's includes spin–orbit coupling. Its distance from this cell's last filled level is our DFT code's, with r²SCAN's for PBEsol. A measurement from the Fermi level is higher by that level's height over the edge. An IAO charge is an atom's charge in our DFT code's intrinsic atomic orbitals, in HSE06, without the hole. Atoms keep their numbers in the clean stack. A depth counts from the plane that divides two layers, which an interface's own atoms can lie on either side of. Both interfaces are Si(110) under SiO₂. Added atoms follow the last. A change is an atom's binding energy with the defect, less its own in the clean stack. Places in Å count from the defect's centre, with z across the layers. A size check is what a cell of twice the area, relaxed again, would add to a line's initial-state part, going by the potential at that atom in our DFT code's HSE06. The values don't include it.", "mean_lines_of_the_clean_stack": [{"line": "Si 2p", "layer": "Si", "inner_atoms": 72, "of_which_a_hole_counts_in_the_mean": 1, "shift_eV": "the zero", "Si 2p binding energy from the valence edge of Si, eV": {"HSE06": 99.14, "r²SCAN": 99.28, "PBEsol": 99.59}, "standard_deviation_of_their_initial_state_shifts_in_PBEsol_eV": 0.04, "slope_of_the_layer's_initial_state_shifts_along_z_in_PBEsol_eV_per_nm": 0.02, "part of the line that is screening by the other layers, in the continuum model, eV": 0.02}, {"line": "Si 2p", "layer": "amorphous SiO₂", "inner_atoms": 17, "of_which_a_hole_counts_in_the_mean": 3, "shift_eV": {"HSE06": 3.9, "r²SCAN": 4.02, "PBEsol": 3.65}, "Si 2p binding energy from the valence edge of Si, eV": {"HSE06": 103.04, "r²SCAN": 103.3, "PBEsol": 103.24}, "standard_deviation_of_their_initial_state_shifts_in_PBEsol_eV": 0.13, "slope_of_the_layer's_initial_state_shifts_along_z_in_PBEsol_eV_per_nm": 0.04, "part of the line that is screening by the other layers, in the continuum model, eV": -0.26}], "the_same_atoms_in_the_clean_stack": [{"atom": "Si80", "place": "6.7 Å into the Si from interface 1", "bonds_angstrom": {"Si89": 2.346, "Si64": 2.356, "Si82": 2.358, "Si74": 2.359}, "iao_charge": 0.0, "Si 2p shift, eV": {"HSE06": 0.02, "r²SCAN": 0.02, "PBEsol": 0.02}, "parts_of_PBEsol's_shift_eV": {"initial_state": 0.01, "final_state": 0.01}}, {"atom": "Si64", "place": "8.6 Å into the Si from interface 1", "bonds_angstrom": {"Si80": 2.356, "Si53": 2.356, "Si61": 2.358, "Si71": 2.359}, "iao_charge": 0.0, "Si 2p shift, eV": {"HSE06": 0.01, "r²SCAN": 0.01, "PBEsol": 0.01}, "parts_of_PBEsol's_shift_eV": {"initial_state": 0.01, "final_state": 0.0}}], "with_the_defect": [{"charge": "+1", "net_spin_moment_mu_B": 0, "Fermi levels at which our DFT code's HSE06 has it lowest of the charges that stayed at the defect, in eV over the valence edge of Si where that layer comes nearest, in a gap of 1.13 eV": [0.0, 0.78], "place": "7.8 Å into the Si from interface 1", "new_bonds_angstrom": {"Si64–H232": 1.59, "Si80–H232": 1.59}, "broken_bonds_angstrom": {"Si64–Si80": 3.14}, "atoms_with_a_hole": [{"atom": "Si80", "which": "bonded to the added H", "place": "6.4 Å into the Si from interface 1", "bonds_angstrom": {"H232": 1.59, "Si89": 2.322, "Si82": 2.341, "Si74": 2.342}, "iao_charge": 0.22, "Si 2p shift, eV": {"HSE06": 1.12}, "change_eV": {"HSE06": 1.1}, "size_check_eV": 0.0}, {"atom": "Si64", "which": "bonded to the added H", "place": "9.0 Å into the Si from interface 1", "bonds_angstrom": {"H232": 1.593, "Si61": 2.338, "Si71": 2.339, "Si53": 2.343}, "iao_charge": 0.22, "Si 2p shift, eV": {"HSE06": 1.13}, "change_eV": {"HSE06": 1.13}, "size_check_eV": 0.01}], "near_atoms_angstrom": {"H232": [0.0, 0.0, 0.0], "Si80": [-0.69, -0.02, 1.43], "Si64": [1.12, -0.01, -1.13], "Si53": [-0.47, -0.01, -2.84], "Si82": [-1.89, 1.98, 1.19], "Si74": [-1.88, -2.01, 1.18], "Si71": [2.31, 1.98, -0.83], "Si61": [2.32, -2.0, -0.8], "Si89": [0.96, -0.02, 3.07], "Si50": [-1.82, 1.92, -2.68], "Si54": [-1.82, -1.94, -2.69], "Si72": [-3.19, 1.91, -0.76], "Si63": [-3.19, -1.93, -0.77], "Si69": [0.88, 3.85, -0.82], "Si81": [-0.45, 3.85, 1.12], "Si70": [0.89, -3.87, -0.78], "Si84": [-0.44, -3.87, 1.16]}, "PBEsol's initial-state changes of the near atoms' lines, with no hole, eV": {"Si80 2p": 0.93, "Si64 2p": 0.94, "Si53 2p": 0.35, "Si82 2p": 0.35, "Si74 2p": 0.35, "Si71 2p": 0.36, "Si61 2p": 0.37, "Si89 2p": 0.4, "Si50 2p": 0.3, "Si54 2p": 0.3, "Si72 2p": 0.3, "Si63 2p": 0.3, "Si69 2p": 0.29, "Si81 2p": 0.29, "Si70 2p": 0.29, "Si84 2p": 0.29}}, {"charge": "−1", "net_spin_moment_mu_B": 0, "Fermi levels at which our DFT code's HSE06 has it lowest of the charges that stayed at the defect, in eV over the valence edge of Si where that layer comes nearest, in a gap of 1.13 eV": [0.79, 1.13], "place": "8.4 Å into the Si from interface 1", "new_bonds_angstrom": {"Si80–H232": 1.7}, "atoms_with_a_hole": [{"atom": "Si80", "which": "bonded to the added H", "place": "7.0 Å into the Si from interface 1", "bonds_angstrom": {"H232": 1.7, "Si82": 2.336, "Si64": 2.336, "Si74": 2.337, "Si89": 2.523}, "iao_charge": 0.08, "Si 2p shift, eV": {"HSE06": -0.46, "r²SCAN": -0.46, "PBEsol": -0.41}, "parts_of_PBEsol's_shift_eV": {"initial_state": -0.44, "final_state": 0.03}, "change_eV": {"HSE06": -0.48, "r²SCAN": -0.48, "PBEsol": -0.43}, "parts_of_PBEsol's_change_eV": {"initial_state": -0.45, "final_state": 0.02}, "size_check_eV": -0.01}, {"atom": "Si64", "which": "2.6 Å from the defect's centre", "place": "8.7 Å into the Si from interface 1", "bonds_angstrom": {"Si80": 2.336, "Si71": 2.344, "Si61": 2.345, "Si53": 2.35}, "iao_charge": -0.01, "Si 2p shift, eV": {"HSE06": -0.55, "r²SCAN": -0.53, "PBEsol": -0.45}, "parts_of_PBEsol's_shift_eV": {"initial_state": -0.42, "final_state": -0.03}, "change_eV": {"HSE06": -0.56, "r²SCAN": -0.54, "PBEsol": -0.46}, "parts_of_PBEsol's_change_eV": {"initial_state": -0.43, "final_state": -0.03}, "size_check_eV": -0.02}], "near_atoms_angstrom": {"H232": [0.0, 0.0, 0.0], "Si80": [1.0, 0.01, 1.38], "Si63": [-1.52, -1.91, -0.19], "Si53": [1.2, 0.01, -2.15], "Si72": [-1.52, 1.94, -0.18], "Si74": [-0.18, -1.98, 1.73], "Si64": [2.63, 0.01, -0.29], "Si82": [-0.18, 1.99, 1.73], "Si54": [-0.16, -1.91, -2.1], "Si50": [-0.15, 1.93, -2.1], "Si62": [-2.88, 0.01, -0.19], "Si89": [2.49, 0.0, 3.41], "Si84": [1.22, -3.86, 1.72], "Si92": [-1.53, -1.93, 3.64], "Si81": [1.21, 3.88, 1.69], "Si88": [-1.54, 1.94, 3.64], "Si61": [3.95, -1.92, -0.23]}, "PBEsol's initial-state changes of the near atoms' lines, with no hole, eV": {"Si80 2p": -0.45, "Si63 2p": -0.33, "Si53 2p": -0.32, "Si72 2p": -0.32, "Si74 2p": -0.45, "Si64 2p": -0.43, "Si82 2p": -0.45, "Si54 2p": -0.26, "Si50 2p": -0.26, "Si62 2p": -0.27, "Si89 2p": -0.55, "Si84 2p": -0.26, "Si92 2p": -0.27, "Si81 2p": -0.26, "Si88 2p": -0.27, "Si61 2p": -0.24}}], "agreement_of_the_functionals_on_the_changes": {"margin": 0.1, "all methods": {"on_each_atom's_sign": {"agree": 2, "disagree": 0}, "on_each_pair's_order": {"agree": 0, "disagree": 0, "too_close_to_tell": 1}}, "r²SCAN against HSE06": {"on_each_atom's_sign": {"agree": 2, "disagree": 0}, "on_each_pair's_order": {"agree": 0, "disagree": 0, "too_close_to_tell": 1}, "mean_difference": 0.01, "mean_absolute_difference_as_percent_of_the_mean_size": 1.9, "mean_absolute_difference_in_changes_between_atoms_as_percent_of_their_mean_size": null}, "PBEsol against HSE06": {"on_each_atom's_sign": {"agree": 2, "disagree": 0}, "on_each_pair's_order": {"agree": 0, "disagree": 0, "too_close_to_tell": 1}, "mean_difference": 0.075, "mean_absolute_difference_as_percent_of_the_mean_size": 14.4, "mean_absolute_difference_in_changes_between_atoms_as_percent_of_their_mean_size": null}}, "median minutes for one hole on 32 CPUs, with each functional starting from the last one's orbitals": {"PBEsol": 3.3, "r²SCAN": 4.3, "HSE06": 13.6}, "run_times": ["single points of the ground state in VASP, in PBEsol, then r²SCAN, then HSE06, 3 runs (231 to 232 atoms): 1,434 to 1,823 s each on 32 vCPUs (AMD EPYC).", "single points with a core hole in VASP, in PBEsol, then r²SCAN, then HSE06, 10 runs (231 to 232 atoms): 803 to 2,021 s each on 32 vCPUs (AMD EPYC, Intel Xeon)."]}